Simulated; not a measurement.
{"fragment": "CH3C(O)CC(CH3)O", "formula": "C5H6O2", "face": "CoSi₂(110)", "about": "Part of a network of reactions for the thermal atomic layer deposition of CoSi2 on itself. The slab was cut from the crystal at rev-vdW-DF2's lattice (a = 5.349 Å), and is 7.6 Å thick, with its lowest 60% of atoms held and Co and Si outermost. In rev-vdW-DF2 its surface energy is 16% above that of the lowest face that was tried, (111), at chemical potentials midway between those of the film's equilibria with its two neighbouring solids. In rev-vdW-DF2's tests of this slab with Cl, CO and an adatom, a finer k-mesh than the energies' moved an energy of adsorption by up to 0.03 eV (1.8%), a wider cell (where the site was the same) by 0.02 eV (1.3%), and more held layers by 0.03 eV (1.8%), where the percentages are of those energies' mean size.", "method": "Plane-wave PAW DFT. rev-vdW-DF2 made the structures and vibrations, from starts that learned potentials proposed, and r²SCAN+rVV10, optB88-vdW and RPBE are single points on those structures. optB88-vdW is close kin to rev-vdW-DF2, so their agreement shows little, and RPBE has no dispersion, so it binds large fragments too weakly. A star marks what is adsorbed. Each fragment is alone in its cell on a clean face, where a film that grows is crowded and rough. Energies are electronic, with no zero-point energy unless they say so. The slab is Co30Si60, with its lowest 54 atoms held, in a cell of 1.21 nm² by 25 Å, with a dipole correction. Its k-mesh is 2×2 shifted for structures and 3×3 shifted for energies, which are extrapolated from a Gaussian smearing of 0.2 eV. Each energy had a search for lower electronic states. rev-vdW-DF2's also tested for a magnet, and the other methods have spin only where it found one. Free molecules and solids were relaxed in rev-vdW-DF2 too, in cells and meshes of their own, and each method has one cutoff for them and the slab. Atoms count as bonded within 1.22 times the sum of their covalent radii plus 0.1 Å, and hollows of different stacking aren't told apart. Wavenumbers are with the slab held still, so by the reduced mass the stretch of a bond to one of its atoms is too low, by up to about half where that atom is much the lighter.", "search": "The learned potential PET-MAD relaxed 112 starts, which were made by docking it at random sites. It then tried 96 changes to the lowest. Another learned potential relaxed 144 more starts. DFT relaxed 5 of the proposed structures.", "known_errors": ["Against 9 binding energies of H, O and small molecules on Ru, Rh and Ir, derived from measurements, the mean absolute error was 0.33 eV (29% of the mean size) in rev-vdW-DF2, 0.49 (43%) in r²SCAN+rVV10, 0.33 (29%) in optB88-vdW and 0.29 (25%) in RPBE. In rev-vdW-DF2, all of them were too strong. RPBE's error is mostly that of NH₃ and two alkanes, which it binds too weakly or not at all. In rev-vdW-DF2, 7 differences between them of over 0.2 eV (0.61 on average) were 25% off, and 100% had the right sign. So rev-vdW-DF2 missed our pass mark (0.2 eV and 25%, with differences under 50% off and 85% right in sign). Trends between faces are barely tested. No measured case had a halogen, a precursor or a large ligand, or was on Mo or a compound.", "A random 75 early fragments were searched again, about three times as hard and from another seed. In rev-vdW-DF2 that found a state over 0.1 eV lower (3% of a mean formation energy) in 6 of them, by at most 0.8 eV. The larger ones among them had had about 50 to 65 starts on PET-MAD, where later ones have 112."], "first_starts_that_became_something_else_on_PET-MAD": {"CH3CCC(CH3)O* + O*": 19}, "formation_energy_eV": {"reaction": "5 CH4(g) + 2 H2O(g) → CH3C(O)CC(CH3)O* + 9 H2(g)", "rev-vdW-DF2": 4.03, "r²SCAN+rVV10": 4.54, "optB88-vdW": 3.8, "RPBE": 6.24, "range": "2.44 eV, 52% of their mean size (0.74 eV without RPBE)", "signs": "agree"}, "in_rev-vdW-DF2": {"bonded": "O to 1 Si (×2); C to 1 Co and 1 Si; C to 1 Si", "bonds_to_the_slab_Å": {"O6–Si(s)": [1.73], "C7–Co(s)": [1.97], "C7–Si(s)": [2.42], "C8–Si(s)": [1.92], "O13–Si(s)": [1.69]}, "own_bonds_Å": {"C1–C5": 1.49, "C5–O6": 1.37, "C5–C7": 1.37, "C7–C8": 1.52, "C8–C9": 1.52, "C8–O13": 1.45}, "bader_charge_e": -2.36, "bader_charges_e": {"C1": 0.03, "C5": 0.48, "O6": -1.33, "C7": -0.28, "C8": -0.14, "C9": 0.04, "O13": -1.29}, "work_function_eV": {"clean": 5.09, "with_it": 4.8}, "d_band_centre_of_the_bonded_atoms_when_clean_eV": -1.17, "largest_move_of_a_slab_atom_Å": 0.45, "poses_and_their_eV_above_it_on_the_structures_mesh": [["O to 1 Si (×2); C to 1 Co and 1 Si; C to 1 Si", 0.0], ["O to 1 Si (×2); C to 1 Co and 1 Si; C to 1 Co", 0.11], ["O to 1 Si (×2); C to 1 Co and 1 Si; C to 1 Co", 0.15], ["O to 1 Si (×2); C to 1 Co", 0.16]], "structure_Å": "C1 0.00 0.00 3.21; H2 -0.26 -0.66 4.05; H3 1.06 -0.18 2.97; H4 -0.12 1.04 3.51; C5 -0.84 -0.34 2.02; O6 -0.59 -1.59 1.54; C7 -1.80 0.44 1.41; C8 -1.83 1.94 1.61; C9 -2.58 2.46 2.83; H10 -2.03 2.21 3.75; H11 -3.58 2.01 2.89; H12 -2.68 3.56 2.77; O13 -0.53 2.57 1.54; Si(s) -1.31 -1.82 -0.01; Co(s) -3.04 -0.26 0.05; Si(s) -2.73 2.09 -0.08; Si(s) 0.11 2.89 0.01"}, "doubts": ["Some of these results are doubtful; see the notes after them."], "notes_on_the_results": {"doubts": ["It moves distant atoms of the slab by up to 0.45 Å, so its energy may include a change of the face itself."]}, "run_times": ["a search for a fragment's poses with the learned potential PET-MAD (103 atoms): 1,665 s on 16 vCPUs (Intel Xeon).", "relaxations with a learned potential, and not DFT (103 atoms): 38 s on one shared H100.", "rev-vdW-DF2 relaxation of a slab, 6 runs (90 to 103 atoms): 25 to 569 s each on 16 vCPUs (AMD EPYC, Intel Xeon).", "rev-vdW-DF2 single point on a slab, with a search for lower electronic states, 3 runs (90 to 103 atoms): 59 to 470 s each on 16 vCPUs (AMD EPYC, Intel Xeon).", "r²SCAN+rVV10 single point on a slab, with a search for lower electronic states, 2 runs (90 to 103 atoms): 132 to 223 s each on 16 vCPUs (AMD EPYC).", "optB88-vdW single point on a slab, with a search for lower electronic states, 2 runs (90 to 103 atoms): 154 to 155 s each on 16 vCPUs (Intel Xeon).", "RPBE single point on a slab, with a search for lower electronic states, 2 runs (90 to 103 atoms): 38 to 60 s each on 16 vCPUs (AMD EPYC).", "rev-vdW-DF2 force constants of an adsorbate by finite differences in the DFT code, 3 runs (103 atoms): 471 to 646 s each on 16 vCPUs (AMD EPYC, Intel Xeon)."]}